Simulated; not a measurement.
{"formula": "C4H10ClNO", "space_group": "P-1", "property": "electric field gradients and quadrupole couplings", "method": {"name": "r²SCAN+rVV10", "program": "dft", "known_error": "In our tests on 74 crystals, 83 quadrupole couplings of various elements lay typically 10% from the measured ones, and within 25% four times in five, though small ones can be far off."}, "notes": ["The gradients are for atoms at rest. Vzz is the tensor's principal value of largest size. A coupling is the size of eQVzz/h, for the isotope's tabulated quadrupole moment Q (Stone, IAEA, INDC(NDS)-0833, 2021). A site's number counts its element's sites in the structure's order.", "Our tests had no ²H, and no ¹⁴N in a molecule. Where water or a CH₃, NH₃ or NH₄ group turns, a measured coupling is an average, and can be far smaller.", "The remaining notes are on the crystal's structure and ground state.", "In a crystal of molecules, the gap in r²SCAN+rVV10 was typically 35 to 45% narrower than by G₀W₀ in our tests."], "caution": "Some of these results are doubtful; see the notes after them.", "structure": {"cell": {"a": 4.956, "b": 7.762, "c": 8.14, "alpha": 99.5, "beta": 104.37, "gamma": 93.8}, "sites": [["C", "2i", 0.0616, 0.3045, 0.3681], ["C", "2i", 0.0724, 0.1569, 0.2169], ["C", "2i", 0.0858, 0.4373, 0.2517], ["C", "2i", 0.2334, 0.8346, 0.4992], ["H", "2i", 0.0825, 0.4785, 0.7681], ["H", "2i", 0.0535, 0.826, 0.387], ["H", "2i", 0.1051, 0.9455, 0.8257], ["H", "2i", 0.149, 0.7246, 0.9872], ["H", "2i", 0.232, 0.3181, 0.4858], ["H", "2i", 0.202, 0.2898, 0.0307], ["H", "2i", 0.2903, 0.5124, 0.2801], ["H", "2i", 0.2707, 0.1008, 0.2287], ["H", "2i", 0.2591, 0.9635, 0.5834], ["H", "2i", 0.4199, 0.8174, 0.4534], ["O", "2i", 0.1983, 0.6971, 0.5911], ["N", "2i", 0.05, 0.2895, 0.0992], ["Cl", "2i", 0.453, 0.2407, 0.8637]], "relaxed_in": "r²SCAN+rVV10", "starting_structure": "a measured one from the Crystallography Open Database"}, "values": {"sites": {"C1": {"Vzz_1e21_V_per_m2": 3.06, "asymmetry": 0.48}, "C2": {"Vzz_1e21_V_per_m2": 3.97, "asymmetry": 0.28}, "C3": {"Vzz_1e21_V_per_m2": 4.11, "asymmetry": 0.32}, "C4": {"Vzz_1e21_V_per_m2": 4.24, "asymmetry": 0.05}, "H1": {"Vzz_1e21_V_per_m2": 2.61, "asymmetry": 0.07, "isotope": "2H", "quadrupole_coupling_size_MHz": 0.181, "highest_NQR_line_MHz": 0.138}, "H2": {"Vzz_1e21_V_per_m2": 2.58, "asymmetry": 0.09, "isotope": "2H", "quadrupole_coupling_size_MHz": 0.178, "highest_NQR_line_MHz": 0.138}, "H3": {"Vzz_1e21_V_per_m2": 2.59, "asymmetry": 0.06, "isotope": "2H", "quadrupole_coupling_size_MHz": 0.179, "highest_NQR_line_MHz": 0.137}, "H4": {"Vzz_1e21_V_per_m2": 2.32, "asymmetry": 0.0, "isotope": "2H", "quadrupole_coupling_size_MHz": 0.16, "highest_NQR_line_MHz": 0.12}, "H5": {"Vzz_1e21_V_per_m2": 2.63, "asymmetry": 0.07, "isotope": "2H", "quadrupole_coupling_size_MHz": 0.182, "highest_NQR_line_MHz": 0.139}, "H6": {"Vzz_1e21_V_per_m2": 2.44, "asymmetry": 0.01, "isotope": "2H", "quadrupole_coupling_size_MHz": 0.169, "highest_NQR_line_MHz": 0.127}, "H7": {"Vzz_1e21_V_per_m2": 2.71, "asymmetry": 0.07, "isotope": "2H", "quadrupole_coupling_size_MHz": 0.187, "highest_NQR_line_MHz": 0.144}, "H8": {"Vzz_1e21_V_per_m2": 2.69, "asymmetry": 0.07, "isotope": "2H", "quadrupole_coupling_size_MHz": 0.186, "highest_NQR_line_MHz": 0.142}, "H9": {"Vzz_1e21_V_per_m2": 2.6, "asymmetry": 0.09, "isotope": "2H", "quadrupole_coupling_size_MHz": 0.179, "highest_NQR_line_MHz": 0.139}, "H10": {"Vzz_1e21_V_per_m2": 2.77, "asymmetry": 0.09, "isotope": "2H", "quadrupole_coupling_size_MHz": 0.191, "highest_NQR_line_MHz": 0.148}, "O": {"Vzz_1e21_V_per_m2": -18.8, "asymmetry": 0.87, "isotope": "17O", "quadrupole_coupling_size_MHz": 11.7, "highest_NQR_line_MHz": 3.15}, "N": {"Vzz_1e21_V_per_m2": -2.62, "asymmetry": 0.39, "isotope": "14N", "quadrupole_coupling_size_MHz": 1.29, "highest_NQR_line_MHz": 1.1}, "Cl": {"Vzz_1e21_V_per_m2": -2.45, "asymmetry": 0.7, "Vzz_axis": "at 87° to the line to its nearest atom, an H", "isotope": "35Cl", "quadrupole_coupling_size_MHz": 4.84, "highest_NQR_line_MHz": 2.61}}}, "ground_state": {"method": "r²SCAN+rVV10", "program": "dft", "energy_above_hull_meV_per_atom": 217, "magnetic_order": "none"}, "notes_on_the_results": {"notes": ["By Löwdin's projections, Cl's p orbital along the axis of Vzz holds 1.94 electrons, and the two across it 1.87 each on average. These counts move charge from anions to cations, so they compare only between sites with like neighbours, and to about 0.03 electron. In our tests an imbalance of under 0.2 electron followed the gradient poorly.", "Where the asymmetry is near 1, Vzz's sign and axis say little.", "The remaining notes are on the crystal's structure and ground state.", "Its volume ends 5% smaller than in the measured structure from which it began. The calculation leaves out thermal and zero-point expansion.", "Another structure of this formula, a measured one (COD 2102701) in space group P2_1/c, made of separate Cl and C₄H₁₀ON groups whose atoms are bonded differently, lies 58 meV per atom below the crystal."]}, "run_times": {"this_property": ["r²SCAN+rVV10 single point with electric field gradients (34 atoms, 144 k-points): 12 s on 16 vCPUs (AMD EPYC).", "r²SCAN+rVV10 single point (34 atoms, 144 k-points): 21 s on 16 vCPUs (AMD EPYC).", "Together these used 8.8 vCPU-minutes."]}}